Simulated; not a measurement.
{"series": "Core levels after adsorption of the hydrides of C, N, O and F on amorphous Al₂O₃ with 7.2 OH per nm²", "what_changes": "the element", "about": "These values are gathered from the members' own records, and the series may have further members that aren't given here. A pair of members is compared in the methods that have both. The methods disagree on it if two put it in opposite orders, each by more than any stated margin, and it's otherwise too close to tell if one is within that margin. Signs are counted likewise. A percentage is null where the mean size is within the margin. Agreement between methods doesn't show that they're right.", "quantities": [{"quantity": "shift of the named atom's line from the free molecule's, in eV", "methods_and_checks": ["Plane-wave PAW DFT in VASP 6.6.1, as the difference of total energies with and without a core hole, corrected on a surface for the hole's periodic images. Each functional takes the same structure, which r²SCAN+rVV10 in our DFT code relaxed, mostly from a learned potential's proposal. Each element's binding energies are tied to one measured line, so the functionals' agreement on their size shows little, and it's their changes between members that test them. The runs have a frozen core, and on our test molecules r²SCAN's 2p shifts of Al, Si, P and S were on average 6 to 7% larger than all-electron PySCF's, by up to 0.6 eV, and some metals' were off by as large a share or more. A small shift whose initial- and final-state parts nearly cancel can be off by a larger one. A member with unlike atoms of an element gives the sort that its note names. Unless the quantity names an element, that atom can be of another element from one member to the next, as the one that binds comes first. Outside metals each face has its own zero, its vacuum level, so a change of binding energy between faces includes that of their potentials, and spectra wouldn't show it as it stands. Members can differ in their site and coverage, and their own records have the known errors."], "members": [{"member": "NH3", "note": "1s of N in NH3, bonded to 3 H, and to Al of the surface; counted from free NH3's N bonded to 3 H", "r²SCAN": 1.2, "HSE06": 1.26, "PBEsol": 1.09}, {"member": "H2O", "note": "1s of O in H2O, bonded to 2 H, and to Al of the surface; counted from free H2O's O bonded to 2 H", "r²SCAN": -1.67, "HSE06": -1.7, "PBEsol": -1.82}, {"member": "HF", "note": "1s of F in HF (which has no bond to the surface), bonded to H; counted from free HF's F bonded to H; its sort is unchecked against measurements", "r²SCAN": -3.92, "HSE06": -4.0, "PBEsol": -3.93}], "agreement": {"margin": 0.1, "all methods": {"on_each_member's_sign": {"agree": 3, "disagree": 0}, "on_each_pair's_order": {"agree": 3, "disagree": 0}}, "HSE06 against r²SCAN": {"on_each_member's_sign": {"agree": 3, "disagree": 0}, "on_each_pair's_order": {"agree": 3, "disagree": 0}, "mean_difference": -0.0167, "mean_absolute_difference_as_percent_of_the_mean_size": 2.5, "mean_absolute_difference_in_changes_between_members_as_percent_of_their_mean_size": 2.7}, "PBEsol against r²SCAN": {"on_each_member's_sign": {"agree": 3, "disagree": 0}, "on_each_pair's_order": {"agree": 3, "disagree": 0}, "mean_difference": -0.09, "mean_absolute_difference_as_percent_of_the_mean_size": 4.0, "mean_absolute_difference_in_changes_between_members_as_percent_of_their_mean_size": 2.7}}}, {"quantity": "shift from the substrate's own line, of a surface atom that the species has changed, in eV", "methods_and_checks": ["Plane-wave PAW DFT in VASP 6.6.1, as the difference of total energies with and without a core hole, corrected on a surface for the hole's periodic images. Each functional takes the same structure, which r²SCAN+rVV10 in our DFT code relaxed, mostly from a learned potential's proposal. Each element's binding energies are tied to one measured line, so the functionals' agreement on their size shows little, and it's their changes between members that test them. The runs have a frozen core, and on our test molecules r²SCAN's 2p shifts of Al, Si, P and S were on average 6 to 7% larger than all-electron PySCF's, by up to 0.6 eV, and some metals' were off by as large a share or more. A small shift whose initial- and final-state parts nearly cancel can be off by a larger one. A member with unlike atoms of an element gives the sort that its note names. Unless the quantity names an element, that atom can be of another element from one member to the next, as the one that binds comes first. Outside metals each face has its own zero, its vacuum level, so a change of binding energy between faces includes that of their potentials, and spectra wouldn't show it as it stands. Members can differ in their site and coverage, and their own records have the known errors."], "members": [{"member": "NH3", "note": "2p3/2 of surface Al bonded to 5 O, and to N of the species", "r²SCAN": 0.65, "HSE06": 0.65, "PBEsol": 0.62}, {"member": "H2O", "note": "2p3/2 of surface Al bonded to 5 O, and to O of the species", "r²SCAN": 0.09, "HSE06": 0.09, "PBEsol": 0.07}], "agreement": {"margin": 0.1, "all methods": {"on_each_member's_sign": {"agree": 1, "disagree": 0, "too_close_to_tell": 1}, "on_each_pair's_order": {"agree": 1, "disagree": 0}}, "HSE06 against r²SCAN": {"on_each_member's_sign": {"agree": 1, "disagree": 0, "too_close_to_tell": 1}, "on_each_pair's_order": {"agree": 1, "disagree": 0}, "mean_difference": 0.0, "mean_absolute_difference_as_percent_of_the_mean_size": 0.0, "mean_absolute_difference_in_changes_between_members_as_percent_of_their_mean_size": 0.0}, "PBEsol against r²SCAN": {"on_each_member's_sign": {"agree": 1, "disagree": 0, "too_close_to_tell": 1}, "on_each_pair's_order": {"agree": 1, "disagree": 0}, "mean_difference": -0.025, "mean_absolute_difference_as_percent_of_the_mean_size": 6.8, "mean_absolute_difference_in_changes_between_members_as_percent_of_their_mean_size": 1.8}}}]}